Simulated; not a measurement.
{"formula": "TaS2", "space_group": "P-3m1", "property": "electron–phonon coupling and superconductivity", "method": {"name": "An attempt at harmonic phonons and their coupling to the electrons by linear response in r²SCAN, without spin–orbit coupling", "program": "dft", "known_error": "In our tests, several metals that have been made had an imaginary phonon in PBEsol, and of the 48 that didn't, three had one in r²SCAN."}, "notes": ["The second relaxation and the linear response have no dispersion forces."], "values": {"electron_phonon_coupling_lambda": null, "superconducting_temperature_K": null}, "structure": {"cell": {"a": 3.365, "c": 5.953}, "sites": [["Ta", "1a", 0, 0, 0], ["S", "2d", "1/3", "2/3", 0.2553]], "relaxed_in": "r²SCAN+rVV10", "starting_structure": "a calculated one from the Materials Project"}, "ground_state": {"method": "r²SCAN+rVV10", "program": "dft", "energy_above_hull_meV_per_atom": 23, "magnetic_order": "none"}, "notes_on_the_results": {"notes": ["No value is given. In r²SCAN it has an imaginary harmonic phonon, of 4.6i meV at q = (0, 0.33, 0.33) in the reciprocal axes of the cell that is given. The crystal may distort, or be held by its atoms' own motion, or the functional may be wrong. A mode this small can also come from too few k-points. In that phonon, Ta has 64% of the atoms' mean square displacement and S 36%. That displacement is 66% in the plane of a and b and 34% along c. Of the mean square motion between Ta and its nearest neighbours (S), 7% is along the bonds and the rest across them. For the linear response, the crystal was first relaxed again in r²SCAN, where its volume is 5.0% larger and its cell's proportions change by 4%. Spin–orbit coupling is left out, which may matter with Ta.", "The remaining notes are on the crystal's structure and ground state.", "The crystal lies 23 meV per atom above another structure of this formula, a measured one (COD 9007815) in space group P6_3/mmc."]}, "run_times": {"this_property": ["r²SCAN single point (3 atoms, 196 k-points): 4 s on 4 vCPUs (AMD EPYC).", "r²SCAN relaxation (3 atoms, 847 k-points, 7 steps): 10 s on 4 vCPUs (AMD EPYC).", "r²SCAN relaxation (3 atoms, 4,400 k-points, 6 steps): 9 s on 16 vCPUs (AMD EPYC).", "r²SCAN DFPT electron–phonon coupling with its ground state, Boltzmann resistivity and Eliashberg equations, stopped early after an imaginary phonon (3 atoms, 972 k-points, 36-point q-mesh): 77 s on 16 vCPUs (AMD EPYC).", "Together these used 24 vCPU-minutes."]}}